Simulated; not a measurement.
{"formula": "Sr2CaLaO4", "space_group": "P2/m", "property": "electric field gradients and quadrupole couplings", "method": {"name": "r²SCAN", "program": "dft", "known_error": "In our tests on 74 crystals, 83 quadrupole couplings of various elements lay typically 10% from the measured ones, and within 25% four times in five, though small ones can be far off."}, "notes": ["The gradients are for atoms at rest. Vzz is the tensor's principal value of largest size. A coupling is the size of eQVzz/h, for the isotope's tabulated quadrupole moment Q (Stone, IAEA, INDC(NDS)-0833, 2021). A site's number counts its element's sites in the structure's order."], "caution": "Some of these results are doubtful; see the notes after them.", "values": {"sites": {"Sr1": {"Vzz_1e21_V_per_m2": -2.84, "asymmetry": 0.68, "isotope": "87Sr", "quadrupole_coupling_size_MHz": 20.9, "highest_NQR_line_MHz": 3.35}, "Sr2": {"Vzz_1e21_V_per_m2": -2.17, "asymmetry": 0.23, "isotope": "87Sr", "quadrupole_coupling_size_MHz": 16.0, "highest_NQR_line_MHz": 2.66}, "Ca": {"Vzz_1e21_V_per_m2": 0.62, "asymmetry": 0.5, "isotope": "43Ca", "quadrupole_coupling_size_MHz": 0.612, "highest_NQR_line_MHz": 0.128}, "La": {"Vzz_1e21_V_per_m2": -6.52, "asymmetry": 0.61, "Vzz_axis": "along a", "isotope": "139La", "quadrupole_coupling_size_MHz": 32.5, "highest_NQR_line_MHz": 6.68}, "O1": {"Vzz_1e21_V_per_m2": -1.49, "asymmetry": 0.09, "isotope": "17O", "quadrupole_coupling_size_MHz": 0.925, "highest_NQR_line_MHz": 0.277}, "O2": {"Vzz_1e21_V_per_m2": 1.28, "asymmetry": 0.06, "isotope": "17O", "quadrupole_coupling_size_MHz": 0.79, "highest_NQR_line_MHz": 0.237}}}, "structure": {"cell": {"a": 6.203, "b": 3.579, "c": 6.218, "beta": 109.13}, "sites": [["Sr", "1a", 0, 0, 0], ["Sr", "1e", 0.5, 0.5, 0], ["Ca", "1f", 0, 0.5, 0.5], ["La", "1g", 0.5, 0, 0.5], ["O", "2m", 0.242, 0, 0.7337], ["O", "2n", 0.2464, 0.5, 0.2606]], "relaxed_in": "r²SCAN", "starting_structure": "a calculated one from the Alexandria database"}, "ground_state": {"method": "r²SCAN", "program": "dft", "energy_above_hull_meV_per_atom": 85, "magnetic_order": "none"}, "notes_on_the_results": {"notes": ["At Sr1, Sr2, Ca, O1 and O2, a coarser mesh of k-points may change the gradient by up to a quarter, or by 0.04 × 10²¹ V/m² where it is small."]}, "run_times": {"this_property": ["r²SCAN single point with electric field gradients, 2 runs (8 atoms): 22 s (1,458 k-points) and 58 s (3,024 k-points) on 16 vCPUs (Intel Xeon)."]}}